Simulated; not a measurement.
{"formula": "Sc4Mn2Cu3C3", "space_group": "C2/c", "property": "orbital make-up of the electronic states", "method": {"name": "r²SCAN, with Löwdin's projections of the states", "program": "our DFT code", "known_error": "In our tests on 61 crystals, our DFT code and VASP agreed within 0.05 eV on a centre and 1 point on a share nine times in ten, but another choice of orbitals often changes a share by 10 to 60% of itself, and typically moves a centre by 0.1 eV, or by 0.3 for an early metal's d and 0.7 for a metal's p."}, "notes": ["Our DFT code projects the states on free atoms' orbitals, made orthogonal by Löwdin's method, and our own script averages over energy, so counts and shares are approximate.", "A shell's centre is the mean energy of the middle 80% of its filled states, over all its element's atoms, and its marks are the means around their 10% and 90% points. Its count includes its share of the bonds, so a formally empty shell has one too.", "Energies are from the Fermi level, and states are counted down to −12 eV, or −17 for Sc 3d and C 2p. A shell may have gaps between its marks, so its centre is a mean and needn't be a level. Weight in a distant band can pull a mark far out, and the centre too.", "Densities of states are of both spins, and are converged to about 5%, except beside narrow peaks and in dips. Those at the Fermi level are averaged over about 0.1 eV, so beside a steep edge they take in its tail.", "The rest of the states lies in shells that aren't named, such as most elements' outer s, or in no orbital, as between the atoms. Most metals' empty p shells aren't projected on, so their neighbours' counts and shares take in part of that weight.", "The d shell of Sc is wide enough to take in part of the neighbours' states, so its weight in the filled states and at the Fermi level can be too high.", "The remaining notes are on the crystal's structure and ground state.", "r²SCAN can give a metal moments that are too large, or that the real one lacks, and can choose the wrong order."], "structure": {"cell": {"a": 9.542, "b": 5.516, "c": 13.211, "beta": 104.72}, "sites": [["Sc", "8f", 0.1193, 0.0737, 0.1017], ["Sc", "8f", 0.2094, 0.088, 0.3983], ["Mn", "8f", 0.0646, 0.4112, 0.9308], ["Cu", "4e", 0, 0.8344, 0.25], ["Cu", "8f", 0.1261, 0.4575, 0.2482], ["C", "4c", 0.25, 0.25, 0], ["C", "8f", 0.0793, 0.2615, 0.4998]], "relaxed_in": "r²SCAN", "starting_structure": "a calculated one from the Open Quantum Materials Database"}, "values": {"filled_shells": {"Sc 3d": {"electrons_per_atom": 1.8, "centre_eV": -2.28, "lower_mark_eV": null, "upper_mark_eV": -0.4}, "Mn 3d": {"electrons_per_atom": 5.6, "centre_eV": -2.72, "lower_mark_eV": -4.7, "upper_mark_eV": -0.7}, "Cu 3d": {"electrons_per_atom": 9.8, "centre_eV": -3.02, "lower_mark_eV": -3.9, "upper_mark_eV": -2.2}, "C 2p": {"electrons_per_atom": 3.5, "centre_eV": -2.97, "lower_mark_eV": -4.7, "upper_mark_eV": -1.0}}, "states_at_the_fermi_level_per_eV_per_atom": 0.39, "mean_states_per_eV_per_atom_in_ranges_from_the_fermi_level": {"−1.5 to 0 eV": 0.58, "−0.3 to 0 eV": 0.38, "0 to 0.3 eV": 0.45, "0 to 1.5 eV": 0.47}, "shares_at_the_fermi_level_percent": {"Sc 3d": 36, "Mn 3d": 15, "C 2p": 11, "Cu 3d": 4, "the rest": 34}, "states_at_the_fermi_level_per_eV_per_atom_of_its_element": {"Sc 3d": 0.41, "Mn 3d": 0.36, "Cu 3d": 0.059, "C 2p": 0.17}}, "ground_state": {"method": "r²SCAN", "program": "our DFT code", "energy_above_hull_meV_per_atom": 125, "magnetic_order": "antiferromagnetic"}, "notes_on_the_results": {"notes": ["Part of Sc 3d lies far down, among the s bands, which pull its lower mark down to −6.8 eV, so that isn't given as a value.", "Within 1.5 eV of the Fermi level the density of states, per eV and atom and averaged over about 0.1 eV, is highest (0.76) at −0.45 eV. It stays above half of that from −0.72 to −0.23 eV. Within 1.5 eV of the Fermi level it is lowest (0.28) at −0.80 eV."]}, "run_times": {"this_property": ["Our DFT code, r²SCAN single point with density of states (24 atoms, 8×8×8 k-mesh, 14×14×14 k-mesh for the density of states, spin-polarised): 15 min on 16 vCPUs (AMD EPYC)."]}}